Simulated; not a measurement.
{"formula": "Ca2P2O7", "space_group": "C2/m", "property": "orbital make-up of the electronic states", "method": {"name": "r²SCAN, with Löwdin's projections of the states", "program": "our DFT code", "known_error": "In our tests on 61 crystals, our DFT code and VASP agreed within 0.05 eV on a centre and 1 point on a share nine times in ten, but another choice of orbitals often changes a share by 10 to 60% of itself, and typically moves a centre by 0.1 eV, or by 0.3 for an early metal's d and 0.7 for a metal's p."}, "notes": ["Our DFT code projects the states on free atoms' orbitals, made orthogonal by Löwdin's method, and our own script averages over energy, so counts and shares are approximate.", "A shell's centre is the mean energy of the middle 80% of its filled states, over all its element's atoms, and its marks are the means around their 10% and 90% points. Its count includes its share of the bonds, so a formally empty shell has one too.", "What a shell has below the lowest energy that is counted, as in the 2s bands of N, O and F, is left out, so its count can be short.", "Energies are from the valence-band top, and states are counted down to −12 eV. A shell may have gaps between its marks, so its centre is a mean and needn't be a level. Weight in a distant band can pull a mark far out, and the centre too.", "The shares of the highest filled and the lowest empty state are means over any states that are degenerate with them. Those within 0.3 eV can differ, since a flatter band nearby can outweigh that state.", "The empty d shell of Ca is projected on for the shares, and not for the counts.", "The d shell of Ca is wide enough to take in part of the neighbours' states, so its weight in the filled states can be too high.", "The remaining notes are on the crystal's structure and ground state.", "The gap in r²SCAN is typically 20 to 30% too narrow, by our tests."], "caution": "Some of these results are doubtful; see the notes after them.", "structure": {"cell": {"a": 6.875, "b": 9.127, "c": 4.659, "beta": 100.85}, "sites": [["Ca", "4g", 0, 0.3083, 0], ["P", "4i", 0.214, 0, 0.413], ["O", "2c", 0, 0, 0.5], ["O", "4i", 0.3599, 0, 0.7012], ["O", "8j", 0.2263, 0.1388, 0.2355]], "relaxed_in": "r²SCAN", "starting_structure": "a calculated one from the Open Quantum Materials Database"}, "values": {"filled_shells": {"P 3p": {"electrons_per_atom": 1.1, "centre_eV": -5.07, "lower_mark_eV": -9.3, "upper_mark_eV": -2.4}, "O 2p": {"electrons_per_atom": 5.1, "centre_eV": -2.58, "lower_mark_eV": -6.0, "upper_mark_eV": -0.4}}, "shares_within_0.3_eV_of_the_valence_band_top_percent": {"O 2p": 97, "Ca 3d": 2, "the rest": 1}, "shares_within_0.3_eV_of_the_conduction_band_bottom_percent": {"Ca 3d": 10, "O 2p": 2, "P 3p": 2, "the rest": 86}, "shares_of_the_highest_filled_state_percent": {"O 2p": 99, "the rest": 1}, "shares_of_the_lowest_empty_state_percent": {"Ca 3d": 8, "P 3p": 2, "O 2p": 1, "the rest": 90}}, "ground_state": {"method": "r²SCAN", "program": "our DFT code", "energy_above_hull_meV_per_atom": 21, "magnetic_order": "none"}, "notes_on_the_results": {"notes": ["The rest of the states lies in shells that aren't named, such as most elements' outer s, or in no orbital, as between the atoms. At the conduction-band bottom it is so large that the named shells are a poor description. Most metals' empty p shells aren't projected on, so their neighbours' counts and shares take in part of that weight.", "The remaining notes are on the crystal's structure and ground state.", "The crystal's relaxation began in space group Cm with 11 atoms in the primitive cell, and ended within 0.03 Å of the higher symmetry of space group C2/m.", "The crystal lies 21 meV per atom above another structure of this formula, in space group P4_1."]}, "run_times": {"this_property": ["Our DFT code, r²SCAN single point with density of states, 2 runs (11 atoms, 150 k-points, 1,200-point k-mesh for the density of states): 15 s each on 16 vCPUs (AMD EPYC).", "Of these, the runs added for the analysis of the shells (methods run: r²SCAN) used 4.0 vCPU-minutes.", "Of these, the runs added for the analysis of the band edges (methods run: r²SCAN) used 4.0 vCPU-minutes.", "A calculation may also rest on runs that weren't added for it."]}}